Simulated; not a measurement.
{"formula": "Sr8Rh5", "space_group": "Pm-3m", "property": "surface energy and work function", "of": {"face": "(1 1 0)", "terminations": ["Sr4Rh3, with Sr4Rh2 at 2.56 Å beneath it as cut", "Sr4Rh2, with Sr4Rh3 at 2.56 Å beneath it as cut"]}, "method": {"name": "r²SCAN on a slab", "program": "dft", "known_error": "In our r²SCAN tests, work functions were 0.2 eV too low on average and up to 0.7 (37 faces of 16 crystals), and five elements' mean surface energies within 21% of measurement; compounds' are untested."}, "notes": ["The surface stress is rough: in our test on one face of a metal, it went from 0.8 to 1.9 N/m with the mesh and the thickness.", "The cut breaks 13.4 Sr–Rh (3.12 to 3.16 Å), 10.8 Sr–Sr (3.60 to 3.65 Å) and 2.7 Rh–Rh (3.63 Å) bonds per nm², for the two new faces together.", "The slab's two sides differ, so its energy and stress are their means, and any pair of numbers is in the order of the terminations.", "The slab is bare and stoichiometric. A learned potential (PET-OMat) chose its cut and starting positions, from which r²SCAN relaxed it, with its middle held. A reconstruction may have been missed, and no other thickness was tried."], "caution": "Some of these results are doubtful; see the notes after them.", "structure": {"cell": {"a": 7.251}, "sites": [["Sr", "8g", 0.2517, 0.2517, 0.2517], ["Rh", "1a", 0, 0, 0], ["Rh", "1b", 0.5, 0.5, 0.5], ["Rh", "3c", 0, 0.5, 0.5]], "relaxed_in": "r²SCAN", "starting_structure": "a calculated one from the Materials Project", "slab": {"atoms": 26, "thickness_A": 10.3, "surface_cell": {"a": 7.25, "b": 10.26, "gamma": 90.0}}}, "values": {"mean_surface_energy_J_per_m2": 0.68, "work_function_eV": [2.82, 2.79], "mean_tensile_surface_stress_averaged_over_directions_N_per_m": 0.7, "outer_atoms_move_out_from_slab_middle_A": [{"Rh": {"least": -0.32, "greatest": -0.16}, "Sr": 0.1}, {"Sr": 0.0, "Rh": -0.3}]}, "ground_state": {"method": "r²SCAN", "program": "dft", "energy_above_hull_meV_per_atom": 113, "magnetic_order": "none"}, "notes_on_the_results": {"notes": ["Another cut of this face gives 0.61 J/m², as the mean of its two sides.", "Another cut of this face, which the learned potential puts about as low or lower, wasn't calculated to the end or failed a check."]}, "run_times": {"this_property": ["The learned potential PET-OMat, first guess at the structure, which DFT may not use (13 atoms): 9 s on 4 vCPUs (Intel Xeon).", "The learned potential PET-OMat, screening and relaxations of candidate slabs, 3 runs (at most 112 atoms): from 82 s (1 face) to 9.2 min (8 faces) on 16 vCPUs, summing to 13 min.", "r²SCAN relaxation in a fixed cell, 8 runs (cell with vacuum): from 32 s (26 atoms, 25 k-points, 4 steps) to 3.1 min (78 atoms, 12 k-points, 6 steps) on 16 vCPUs, summing to 10 min.", "r²SCAN single point, 10 runs: from 21 s (26 atoms, 64 k-points, cell with vacuum) to 2.5 min (78 atoms, 24 k-points, cell with vacuum) on 16 vCPUs (AMD EPYC), summing to 12 min.", "r²SCAN single point, 3 runs (13 atoms): from 67 s (576 k-points) to 2.5 min (624 k-points) on 4 vCPUs (AMD EPYC), summing to 5.7 min.", "Together these used 9.7 vCPU-hours.", "These runs were for 8 cuts of its faces together."]}}